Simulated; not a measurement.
{"formula": "Zr2CrFe3", "space_group": "P6_3/mmc", "property": "orbital make-up of the electronic states", "method": {"name": "r²SCAN, with Löwdin's projections of the states", "program": "our DFT code", "known_error": "In our tests on 61 crystals, our DFT code and VASP agreed within 0.05 eV on a centre and 1 point on a share nine times in ten, but another choice of orbitals often changes a share by 10 to 60% of itself, and typically moves a centre by 0.1 eV, or by 0.3 for an early metal's d and 0.7 for a metal's p."}, "notes": ["Our DFT code projects the states on free atoms' orbitals, made orthogonal by Löwdin's method, and our own script averages over energy, so counts and shares are approximate.", "A shell's centre is the mean energy of the middle 80% of its filled states, over all its element's atoms, and its marks are the means around their 10% and 90% points. Its count includes its share of the bonds, so a formally empty shell has one too.", "Energies are from the Fermi level, and states are counted down to −12 eV, or −17 for Zr 4d and Cr 3d. A shell may have gaps between its marks, so its centre is a mean and needn't be a level. Weight in a distant band can pull a mark far out, and the centre too.", "Densities of states are of both spins, and are converged to about 5%, except beside narrow peaks and in dips. Those at the Fermi level are averaged over about 0.1 eV, so beside a steep edge they take in its tail.", "The rest of the states lies in shells that aren't named, such as most elements' outer s, or in no orbital, as between the atoms. Most metals' empty p shells aren't projected on, so their neighbours' counts and shares take in part of that weight.", "The remaining notes are on the crystal's structure and ground state.", "r²SCAN puts the magnetic metals Cr, Fe and Co too low in energy beside many of their compounds, so one that has been made can seem unstable, most of all where that element is among its competing phases.", "r²SCAN can give a metal moments that are too large, or that the real one lacks, and can choose the wrong order."], "caution": "The crystal's structure or ground state is in some doubt; see the notes after the results.", "values": {"filled_shells": {"Zr 4d": {"electrons_per_atom": 3.2, "centre_eV": -2.0, "lower_mark_eV": -4.2, "upper_mark_eV": -0.5}, "Cr 3d": {"electrons_per_atom": 5.1, "centre_eV": -1.97, "lower_mark_eV": -3.7, "upper_mark_eV": -0.5}, "Fe 3d": {"electrons_per_atom": 6.7, "centre_eV": -2.44, "lower_mark_eV": -4.0, "upper_mark_eV": -0.8}}, "states_at_the_fermi_level_per_eV_per_atom": 0.81, "mean_states_per_eV_per_atom_in_ranges_from_the_fermi_level": {"−1.5 to 0 eV": 1.25, "−0.3 to 0 eV": 0.69, "0 to 0.3 eV": 0.7, "0 to 1.5 eV": 1.07}, "shares_at_the_fermi_level_percent": {"Fe 3d": 33, "Zr 4d": 30, "Cr 3d": 20, "the rest": 17}, "states_at_the_fermi_level_per_eV_per_atom_of_its_element": {"Zr 4d": 0.73, "Cr 3d": 1.0, "Fe 3d": 0.54}}, "structure": {"cell": {"a": 5.013, "c": 8.284}, "sites": [["Zr", "4f", "1/3", "2/3", 0.0638], ["Cr", "2a", 0, 0, 0], ["Fe", "6h", 0.8308, 0.6616, 0.25]], "relaxed_in": "r²SCAN", "starting_structure": "a calculated one from the Materials Project"}, "ground_state": {"method": "r²SCAN", "program": "our DFT code", "energy_above_hull_meV_per_atom": 91, "magnetic_order": "antiferromagnetic"}, "notes_on_the_results": {"notes": ["Within 1.5 eV of the Fermi level the density of states, per eV and atom and averaged over about 0.1 eV, is highest (1.79) at −0.90 eV. Within 1.5 eV of the Fermi level it is lowest (0.59) at +0.20 eV.", "The remaining notes are on the crystal's structure and ground state.", "Another structure of this formula, one from the Materials Project in space group Amm2, lies 33 meV per atom below the crystal.", "In its magnetic order, a distortion shifts atoms by up to 0.02 Å, which is averaged out in the structure that is given."]}, "run_times": {"this_property": ["Our DFT code, r²SCAN single point with density of states (12 atoms, 320 k-points, 1,800-point k-mesh for the density of states, spin-polarised): 67 s on 16 vCPUs (AMD EPYC)."]}}